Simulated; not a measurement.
{"material": "CuZn(110) on HfO₂(100) (polar orthorhombic hafnia structure)", "family": "metal films on oxides and halides", "design": {"metal": "CuZn(110)", "substrate": "o-HfO2(100)"}, "interface": "CuZn(110) on HfO₂(100) (polar orthorhombic hafnia structure)", "metal_structure": "caesium chloride", "model": "A clean film on a clean face, at 0 K. It is strained to a common cell with at least six of its atoms to a layer, and never to a smaller one or a multiple of that, even where the two lattices match, so it usually meets the face at many different sites. The work of adhesion is the work to part them, or twice the metal's surface energy if that is less. The contact angle follows from it by the Young–Dupré equation.", "method": "r²SCAN+rVV10 with PAW at 450 eV, in the DFT code. The learned potential PET-MAD searched for the face's reconstruction and the film's placing, and DFT relaxed the lowest that it found, with the ceramic's lower half held and the film's outer layers rigid. There is no dipole correction. Each material's crystal and surface energy, and an insulator's band edges, were calculated once beforehand, and aren't among this design's timed runs.", "check_against_measurements": {"summary": "The work of adhesion was compared with published wetting, mostly read at second hand (Harding 1970, Ogino 1973, Li 1992, Gladkikh 2015, and others). Nearly all is of liquid drops, whose works were divided by 0.78, the median ratio of the liquids' measured tensions to the calculated surface energies. On 46 pairs, changes were 0.73 J/m² off, against 0.84 for predicting none, but changes of substrate alone were no better than predicting none, and Fe, Co and Ni on silica came out about 1 J/m² too low. So the least change is supported only for a change of metal. A single contact angle, fitted to all pairs, does better, at 0.60. Pairs that reacted in the laboratory were left out, though some are allowed here, such as Ti on MgO. The angle was not scored, and the height and the barrier are unchecked. Three pairs that were found later, on Y₂O₃ and BaTiO₃, were missed by 0.4 to 0.6 J/m², and leave those figures nearly as they are. Only 16 of the listed crystals were compared, so the rest are unchecked, as are films of Sb, Bi and compounds.", "properties": {"work of adhesion": {"bar": "missed, with an error in a change of 0.73 J/m² where at most 0.45 was allowed, and 73% of signs right where 80% were needed", "least_change_taken_as_resolved": "0.8 J/m²"}}, "failed": {"a work of adhesion's change between two substrates": "an error in a change of 0.68 J/m², against a bar of 0.45 and 0.60 for predicting no change"}}, "known_limit": "The work to part is the strained film's, while the metal's surface energy is the unstrained one. The contact angle, the cap on the work of adhesion and any interface energy therefore mix the two, and may be biased where the strain changes the film's area by over 5%, as it does in this cell. The size of that bias wasn't calculated.", "warnings": ["The film is perfectly ordered, and none of its elements is let gather at a face. Its contact angle is only formal."], "work_of_adhesion_J_per_m2": 0.92, "work_to_part_J_per_m2": 0.92, "work_to_part_before_sides_relax_J_per_m2": 1.14, "work_to_part_by_PET_MAD_J_per_m2": 0.7, "given_back_as_sides_relax_J_per_m2": {"film": 0.06, "ceramic": 0.16}, "contact_angle_degrees": 115, "metal_surface_energy_J_per_m2": 1.61, "ceramic_surface_energy_mean_of_both_faces_J_per_m2": 1.98, "first_layer_above_highest_ceramic_atom_angstrom": 1.84, "first_layer_to_nearest_ceramic_atom": {"Cu–O": {"least_angstrom": 2.0, "mean_angstrom": 2.55, "film_atoms": 6, "film_atoms_near_the_least": 3, "near_means_within_angstrom": 0.35}, "Cu–Hf": {"least_angstrom": 2.92, "mean_angstrom": 3.29, "film_atoms": 6, "film_atoms_near_the_least": 3, "near_means_within_angstrom": 0.35}, "Zn–O": {"least_angstrom": 2.0, "mean_angstrom": 2.42, "film_atoms": 6, "film_atoms_near_the_least": 4, "near_means_within_angstrom": 0.35}, "Zn–Hf": {"least_angstrom": 3.07, "mean_angstrom": 3.21, "film_atoms": 6, "film_atoms_near_the_least": 6, "near_means_within_angstrom": 0.35}}, "in_the_top_angstrom_of_a_cell_of_the_bare_face": "2 O and 1 Hf", "area_angstrom2": 75.9, "film_principal_strains": [0.0573, 0.0022], "angle_as_laid_between_film_shortest_in_plane_bond_and_face_shortest_repeat_degrees": 0.0, "k_mesh": [5, 2, 1], "electron_barrier_with_HSE06_edges_eV": 1.73, "ceramic_HSE06_gap_on_its_mesh_eV": 6.14, "barrier_range_over_the_middle_atoms_eV": 0.26, "barrier_definition": "The bulk's HSE06 conduction edge, lined up on the electrostatic potential at the slab's middle atoms, less the slab's r²SCAN+rVV10 Fermi level. The range is the span of those atoms' line-ups. That span is between single sites of a thin, relaxed slab, and isn't the mean's error. In 173 test designs the innermost atoms alone moved the mean by at most about 0.25 eV.", "bulk_HSE06_and_r2SCAN_edges_seconds_on_16_CPUs": 103, "crystals": ["HfO₂ is indexed in Pca21, with a = 5.230 Å, b = 5.018 Å, c = 5.045 Å, as DFT relaxed it. It started from the Materials Project's entry mp-685097, which PET-MAD relaxed first.", "CuZn is indexed in Pm-3m, with a = 2.906 Å, as DFT relaxed it. It started from the Crystallography Open Database's entry 9008814, which PET-MAD relaxed first."], "structure_relaxed_by_PET_MAD": {"cell_angstrom": [[0.0, 5.045, 0.0], [-15.054, 0.0, 0.0], [0.0, 0.0, 29.027]], "elements": ["O", "O", "O", "O", "O", "O", "Hf", "Hf", "Hf", "Hf", "Hf", "Hf", "O", "O", "O", "O", "O", "O", "O", "O", "O", "O", "O", "O", "Hf", "Hf", "Hf", "Hf", "Hf", "Hf", "O", "O", "O", "O", "O", "O", "O", "O", "O", "O", "O", "O", "Hf", "Hf", "Hf", "Hf", "Hf", "Hf", "O", "O", "O", "O", "O", "O", "O", "O", "O", "O", "O", "O", "Hf", "Hf", "Hf", "Hf", "Hf", "Hf", "O", "O", "O", "O", "O", "O", "Zn", "Zn", "Zn", "Zn", "Zn", "Zn", "Cu", "Cu", "Cu", "Cu", "Cu", "Cu", "Zn", "Zn", "Zn", "Zn", "Zn", "Zn", "Cu", "Cu", "Cu", "Cu", "Cu", "Cu", "Zn", "Zn", "Zn", "Zn", "Zn", "Zn", "Cu", "Cu", "Cu", "Cu", "Cu", "Cu", "Zn", "Zn", "Zn", "Zn", "Zn", "Zn", "Cu", "Cu", "Cu", "Cu", "Cu", "Cu"], "positions_angstrom": [[-4.989, 1.264, 5.5], [-15.025, 1.264, 5.5], [-10.007, 1.264, 5.5], [-7.564, 3.974, 5.725], [-2.546, 3.974, 5.725], [-12.582, 3.974, 5.725], [-8.83, 2.541, 6.446], [-3.812, 2.541, 6.446], [-13.848, 2.541, 6.446], [-6.225, 0.1, 6.627], [-1.207, 0.1, 6.627], [-11.243, 0.1, 6.627], [-7.291, 1.667, 7.285], [-2.273, 1.667, 7.285], [-12.309, 1.667, 7.285], [-9.915, 3.818, 7.59], [-4.897, 3.818, 7.59], [-14.933, 3.818, 7.59], [-9.905, 1.307, 8.073], [-4.887, 1.307, 8.073], [-14.923, 1.307, 8.073], [-7.247, 4.288, 8.456], [-2.229, 4.288, 8.456], [-12.265, 4.288, 8.456], [-6.222, 2.564, 9.026], [-1.204, 2.564, 9.026], [-11.24, 2.564, 9.026], [-8.882, 0.035, 9.335], [-3.864, 0.035, 9.335], [-13.9, 0.035, 9.335], [-7.889, 1.83, 9.875], [-2.871, 1.83, 9.875], [-12.907, 1.83, 9.875], [-5.222, 3.781, 10.414], [-0.204, 3.781, 10.414], [-10.24, 3.781, 10.414], [-5.222, 1.258, 10.576], [-0.204, 1.258, 10.576], [-10.24, 1.258, 10.576], [-7.878, 4.318, 11.124], [-2.845, 4.308, 11.116], [-12.893, 4.315, 11.128], [-8.89, 2.551, 11.611], [-3.854, 2.549, 11.609], [-13.886, 2.547, 11.612], [-6.212, 0.03, 11.926], [-1.174, 0.003, 11.94], [-11.22, 0.017, 11.947], [-7.248, 1.769, 12.53], [-2.242, 1.718, 12.546], [-12.263, 1.749, 12.532], [-9.933, 3.77, 12.946], [-4.911, 3.796, 12.928], [-14.95, 3.744, 12.967], [-9.914, 1.218, 13.417], [-4.888, 1.251, 13.389], [-14.943, 1.194, 13.426], [-7.282, 4.266, 13.767], [-2.287, 4.182, 13.736], [-12.322, 4.224, 13.77], [-6.261, 2.586, 14.238], [-1.248, 2.544, 14.265], [-11.286, 2.562, 14.277], [-8.866, -0.016, 14.639], [-3.854, -0.032, 14.572], [-13.894, -0.044, 14.65], [-7.641, 1.572, 15.265], [-2.546, 1.396, 15.282], [-12.672, 1.499, 15.241], [-4.981, 3.607, 15.457], [-15.075, 3.576, 15.56], [-10.017, 3.601, 15.477], [-12.552, 3.946, 17.58], [-10.098, 5.707, 17.538], [-15.13, 7.436, 17.381], [-20.139, 4.004, 17.416], [-17.601, 5.898, 17.29], [-22.659, 7.093, 17.26], [-12.723, 6.41, 17.306], [-9.991, 3.181, 17.453], [-15.012, 4.968, 17.454], [-20.123, 6.468, 17.637], [-17.604, 3.405, 17.658], [-22.697, 4.595, 17.624], [-13.816, 5.704, 19.478], [-11.385, 7.342, 19.371], [-16.276, 4.11, 19.503], [-21.394, 5.596, 19.514], [-18.922, 7.481, 19.51], [-23.976, 4.028, 19.55], [-11.328, 4.834, 19.517], [-23.842, 6.581, 19.454], [-13.907, 3.156, 19.463], [-18.807, 4.959, 19.386], [-16.445, 6.63, 19.389], [-21.472, 3.054, 19.31], [-12.615, 4.035, 21.472], [-10.106, 5.717, 21.472], [-15.124, 7.399, 21.472], [-20.142, 4.035, 21.472], [-17.633, 5.717, 21.472], [-22.651, 7.399, 21.472], [-12.615, 6.558, 21.472], [-10.106, 3.195, 21.472], [-15.124, 4.876, 21.472], [-20.142, 6.558, 21.472], [-17.633, 3.195, 21.472], [-22.651, 4.876, 21.472], [-13.87, 5.717, 23.527], [-11.361, 7.399, 23.527], [-16.379, 4.035, 23.527], [-21.397, 5.717, 23.527], [-18.888, 7.399, 23.527], [-23.906, 4.035, 23.527], [-11.361, 4.876, 23.527], [-23.906, 6.558, 23.527], [-13.87, 3.195, 23.527], [-18.888, 4.876, 23.527], [-16.379, 6.558, 23.527], [-21.397, 3.195, 23.527]]}, "structure_relaxed_by_DFT": {"cell_angstrom": [[0.0, 5.045, 0.0], [-15.054, 0.0, 0.0], [0.0, 0.0, 29.027]], "elements": ["O", "O", "O", "O", "O", "O", "Hf", "Hf", "Hf", "Hf", "Hf", "Hf", "O", "O", "O", "O", "O", "O", "O", "O", "O", "O", "O", "O", "Hf", "Hf", "Hf", "Hf", "Hf", "Hf", "O", "O", "O", "O", "O", "O", "O", "O", "O", "O", "O", "O", "Hf", "Hf", "Hf", "Hf", "Hf", "Hf", "O", "O", "O", "O", "O", "O", "O", "O", "O", "O", "O", "O", "Hf", "Hf", "Hf", "Hf", "Hf", "Hf", "O", "O", "O", "O", "O", "O", "Zn", "Zn", "Zn", "Zn", "Zn", "Zn", "Cu", "Cu", "Cu", "Cu", "Cu", "Cu", "Zn", "Zn", "Zn", "Zn", "Zn", "Zn", "Cu", "Cu", "Cu", "Cu", "Cu", "Cu", "Zn", "Zn", "Zn", "Zn", "Zn", "Zn", "Cu", "Cu", "Cu", "Cu", "Cu", "Cu", "Zn", "Zn", "Zn", "Zn", "Zn", "Zn", "Cu", "Cu", "Cu", "Cu", "Cu", "Cu"], "positions_angstrom": [[-4.989, 1.264, 5.5], [-15.025, 1.264, 5.5], [-10.007, 1.264, 5.5], [-7.564, 3.974, 5.725], [-2.546, 3.974, 5.725], [-12.582, 3.974, 5.725], [-8.83, 2.541, 6.446], [-3.812, 2.541, 6.446], [-13.848, 2.541, 6.446], [-6.225, 0.1, 6.627], [-1.207, 0.1, 6.627], [-11.243, 0.1, 6.627], [-7.291, 1.667, 7.285], [-2.273, 1.667, 7.285], [-12.309, 1.667, 7.285], [-9.915, 3.818, 7.59], [-4.897, 3.818, 7.59], [-14.933, 3.818, 7.59], [-9.905, 1.307, 8.073], [-4.887, 1.307, 8.073], [-14.923, 1.307, 8.073], [-7.247, 4.288, 8.456], [-2.229, 4.288, 8.456], [-12.265, 4.288, 8.456], [-6.222, 2.564, 9.026], [-1.204, 2.564, 9.026], [-11.24, 2.564, 9.026], [-8.882, 0.035, 9.335], [-3.864, 0.035, 9.335], [-13.9, 0.035, 9.335], [-7.889, 1.83, 9.875], [-2.871, 1.83, 9.875], [-12.907, 1.83, 9.875], [-5.222, 3.781, 10.414], [-0.204, 3.781, 10.414], [-10.24, 3.781, 10.414], [-5.222, 1.258, 10.576], [-0.204, 1.258, 10.576], [-10.24, 1.258, 10.576], [-7.888, 4.34, 11.107], [-2.85, 4.326, 11.092], [-12.902, 4.334, 11.111], [-8.904, 2.547, 11.649], [-3.864, 2.55, 11.642], [-13.892, 2.542, 11.65], [-6.23, 0.047, 11.953], [-1.184, 0.011, 11.967], [-11.232, 0.026, 11.977], [-7.215, 1.827, 12.498], [-2.216, 1.757, 12.514], [-12.225, 1.802, 12.499], [-9.916, 3.795, 12.921], [-4.888, 3.834, 12.902], [-14.924, 3.771, 12.952], [-9.881, 1.249, 13.384], [-4.869, 1.284, 13.352], [-14.921, 1.221, 13.39], [-7.243, 4.324, 13.767], [-2.266, 4.211, 13.715], [-12.286, 4.269, 13.766], [-6.228, 2.625, 14.25], [-1.214, 2.569, 14.279], [-11.243, 2.591, 14.299], [-8.834, 0.048, 14.678], [-3.834, 0.007, 14.57], [-13.867, -0.004, 14.668], [-7.64, 1.66, 15.235], [-2.56, 1.459, 15.244], [-12.733, 1.61, 15.172], [-4.908, 3.595, 15.425], [-15.096, 3.634, 15.547], [-9.992, 3.651, 15.442], [-12.566, 4.0, 17.492], [-10.122, 5.783, 17.38], [-15.125, 7.431, 17.344], [-20.173, 4.081, 17.358], [-17.578, 5.857, 17.268], [-22.668, 7.272, 17.237], [-12.7, 6.458, 17.226], [-10.042, 3.243, 17.397], [-15.031, 4.976, 17.346], [-20.136, 6.528, 17.498], [-17.631, 3.366, 17.6], [-22.713, 4.751, 17.532], [-13.812, 5.727, 19.372], [-11.396, 7.374, 19.282], [-16.271, 4.15, 19.388], [-21.39, 5.672, 19.411], [-18.938, 7.457, 19.408], [-23.955, 4.004, 19.44], [-11.296, 4.868, 19.408], [-23.85, 6.542, 19.355], [-13.9, 3.188, 19.378], [-18.83, 4.937, 19.335], [-16.448, 6.674, 19.344], [-21.443, 3.14, 19.275], [-12.604, 4.041, 21.359], [-10.095, 5.722, 21.359], [-15.113, 7.404, 21.359], [-20.131, 4.041, 21.359], [-17.622, 5.722, 21.359], [-22.64, 7.404, 21.359], [-12.604, 6.563, 21.359], [-10.095, 3.2, 21.359], [-15.113, 4.882, 21.359], [-20.131, 6.563, 21.359], [-17.622, 3.2, 21.359], [-22.64, 4.882, 21.359], [-13.859, 5.722, 23.414], [-11.35, 7.404, 23.414], [-16.368, 4.041, 23.414], [-21.386, 5.722, 23.414], [-18.877, 7.404, 23.414], [-23.895, 4.041, 23.414], [-11.35, 4.882, 23.414], [-23.895, 6.563, 23.414], [-13.859, 3.2, 23.414], [-18.877, 4.882, 23.414], [-16.368, 6.563, 23.414], [-21.386, 3.2, 23.414]]}, "run_times": ["search of a film's placings with PET-MAD (120 atoms): 82 s on 16 vCPUs (AMD EPYC).", "r²SCAN+rVV10 relaxation of a slab, 5 runs (48 to 120 atoms): 36 to 371 s each on 16 vCPUs (AMD EPYC).", "r²SCAN+rVV10 levels of a slab (120 atoms): 145 s on 16 vCPUs (AMD EPYC)."]}